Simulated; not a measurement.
{"formula": "Sr3SnO", "space_group": "Pm-3m", "property": "point defect", "of": {"defect": "Sn vacancy"}, "method": {"name": "r²SCAN+rVV10 supercell at one k-point, searched from several starting structures in PBEsol, corrected for its size, and set against HSE06's band edges", "program": "VASP 6.6.1, with our DFT code for the band edges and the permittivity, and pydefect 0.10.1 for the correction", "known_error": "Seven anion vacancies' levels were 0.6 eV from measured ones on average; formation energies were 0.5 eV off for Schottky and Frenkel pairs, nearly all in halides, and a like calculation of neutral oxygen vacancies was 0.8 eV off; those tests had no host whose gap r²SCAN closes."}, "notes": ["O₂ is taken as no richer than at 1000 K and 1 bar, and all else is at 0 K.", "The values leave out spin–orbit coupling."], "caution": "Some of these results are doubtful; see the notes after them.", "values": {"host_band_gap_eV": 0.16, "stable_charges": [2, 1, 0], "further_charges_may_be_stable": true, "transition_levels": [{"charges": "+2/+1", "above_valence_band_eV": 0.15, "below_conduction_band_eV": 0.0, "kind": "shallow donor"}, {"charges": "+1/0", "above_valence_band_eV": 0.16, "below_conduction_band_eV": 0.0, "kind": "shallow donor"}], "formation_energy_with_fermi_level_at_valence_band_top_eV": {"+3": 1.87, "+2": 1.21, "+1": 1.36, "0": 1.52}, "formation_energy_with_fermi_level_in_mid_gap_eV": 1.37, "growth_for_these_energies": {"favours_the_defect": "most", "chemical_potentials_from_elements_at_0_K_eV": {"Sn": -2.63}, "in_equilibrium_with": ["elemental Sr", "solid SrO from the Materials Project"]}, "opposite_growth": {"chemical_potentials_from_elements_at_0_K_eV": {"Sn": -0.64}, "in_equilibrium_with": ["solid SrO from the Materials Project", "solid SrSn from the Materials Project"], "adds_to_formation_energy_eV": 1.99}}, "structure": {"cell": {"a": 5.121}, "sites": [["Sr", "3c", 0, 0.5, 0.5], ["Sn", "1a", 0, 0, 0], ["O", "1b", 0.5, 0.5, 0.5]], "relaxed_in": "r²SCAN+rVV10", "starting_structure": "a calculated one from the Materials Project"}, "ground_state": {"method": "r²SCAN+rVV10", "program": "our DFT code", "energy_above_hull_meV_per_atom": 0, "magnetic_order": "none"}, "notes_on_the_results": {"notes": ["Charges from +4 to +2 were calculated, in a supercell of 50 atoms whose images lie 11.5 Å apart. There, at one mean-value k-point, away from Γ, VASP relaxed five defect structures with PBEsol, and then, with r²SCAN+rVV10, the best at each charge that the defect held. A relaxation stops, often at its first step in the second functional, once it is predicted to gain under 4 meV more in the first or 8 meV in the second, and that gain is counted. One that runs out of steps may have up to 50 meV left. The size correction (after Kumagai and Oba) uses a static permittivity of 47, from our DFT code's perturbation theory with r²SCAN. That functional gives this crystal next to no gap, so the permittivity is a rough one, from a coarse k-mesh that avoids the points of high symmetry.", "Aligned by the mean electrostatic potential, HSE06's valence-band top lies 0.12 eV below r²SCAN+rVV10's, and its conduction-band bottom 0.04 eV above r²SCAN+rVV10's, whose gap is 0.00 eV with the supercell's settings. Since its bands meet or nearly do, r²SCAN+rVV10's edges needn't be the same states as HSE06's, so whatever rests on them is rough. Unless it is said below, a deep level stays put while those edges move, so its depth changes by that edge's shift.", "The level (+2/+1) is shallow: no supercell had that charge, and a hydrogen-like model with a calculated band mass of 0.13 free-electron masses binds it by under 0.01 eV. The level (+1/0) is shallow: no supercell had that charge, and a hydrogen-like model with a calculated band mass of 0.13 free-electron masses binds it by under 0.01 eV.", "At a charge of +2, its 12 nearest Sr (at first 3.62 Å away) move about 0.1 Å outwards.", "No run was made at a charge of +1 and 0, so a deeper state there isn't ruled out. No run was made at a negative charge, since the search stops where PBEsol shows no level of the defect's own for more electrons, so such a state isn't ruled out.", "With the Fermi level at the valence-band top, the formation energy is 3.12 eV at a charge of +4. By these runs that charge is never stable, and in a larger cell the defect may not keep it.", "With so narrow a gap in r²SCAN the bands are far from parabolic, so the band mass is rough, and so is a shallow level's depth.", "The remaining notes are on the crystal's structure and ground state.", "The ground state's bands, in r²SCAN+rVV10, touch or overlap only slightly, and that functional can close a real gap."]}, "run_times": {"this_property": ["Our DFT code, r²SCAN single point, 2 runs (5 atoms): 6 s (5×5×5 k-mesh) and 9 s (686 k-points) on 4 vCPUs (AMD EPYC).", "Our DFT code, r²SCAN single point with band energies, 4 runs (5 atoms): from 5 s (128 k-points, bands at 4 k-points) to 22 s (500 k-points, bands at 204 k-points) on 4 vCPUs (AMD EPYC), summing to 47 s.", "Our DFT code, HSE06 single point (5 atoms, 108 k-points): 8 s on 16 vCPUs (AMD EPYC).", "Our DFT code, HSE06 single point with band energies, 3 runs (5 atoms, 108 k-points, bands at 2 k-points): 16 to 23 s each on 16 vCPUs (AMD EPYC), summing to 59 s.", "Our DFT code, r²SCAN DFPT permittivity and Born charges with their ground state (5 atoms, 54 k-points): 31 s on 4 vCPUs (AMD EPYC).", "Our DFT code, r²SCAN DFPT Γ-point phonons with their ground state (5 atoms, 54 k-points): 1.8 min on 4 vCPUs (AMD EPYC).", "pydefect, finite-size charge corrections, 8 runs: 2 to 3 s each on 4 vCPUs, summing to 18 s.", "Its runs, timed or not, include those on the perfect crystal, and any on an element, but not those behind its hull of competing phases."]}}